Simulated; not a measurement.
{"formula": "RbRh(SO4)2", "space_group": "C2/m", "property": "refractive index and optical absorption", "method": {"name": "r²SCAN by independent particles, moved to HSE06's gap, without excitons, local fields, phonons or spin–orbit coupling", "program": "dft", "known_error": "In our tests on 54 crystals with direct gaps over 1.2 eV, it missed the refractive index measured below the gap by 3% on average, while Abbe numbers were about a quarter too high, and absorption near the edge was often only half the measured."}, "notes": ["If this gap lies between the filled and the empty d levels of Rh, excitations within that shell can absorb light far below it.", "The onsets share the error of HSE06's gap. In our tests on 13 compounds of Ru, Rh or Os without moments, to which it gave under 2.3 eV, HSE06's gap was always wider than the measured one, by 0.35 eV on average.", "Coordinates of k are in the reciprocal axes of the conventional cell.", "The remaining notes are on the crystal's structure and ground state.", "In our tests on compounds of Rh, Ir, Pd, Pt or Au with oxygen or a halogen, the gap in r²SCAN was typically 30 to 50% narrower than HSE06's, which may itself be too wide."], "structure": {"cell": {"a": 8.006, "b": 5.196, "c": 8.221, "beta": 97.31}, "sites": [["Rb", "2a", 0, 0, 0], ["Rh", "2c", 0, 0, 0.5], ["S", "4i", 0.381, 0, 0.6872], ["O", "4i", 0.2543, 0, 0.5397], ["O", "4i", 0.3165, 0, 0.8438], ["O", "8j", 0.0086, 0.2668, 0.3198]], "relaxed_in": "r²SCAN", "starting_structure": "a calculated one, made by putting other elements into a structure from the Materials Project or the Crystallography Open Database and relaxing it with the learned potential PET-OMat"}, "values": {"refractive_index_at_long_wavelengths": 1.75, "electronic_permittivity": 3.05, "refractive_index_at_589_nm": 1.78, "refractive_index_at_589_nm_by_polarisation": {"at 46° from a": 1.75, "at 39° from c": 1.79, "along b": 1.8}, "birefringence_at_long_wavelengths": 0.034, "birefringence_at_589_nm": 0.045, "abbe_number": 30, "onset_of_direct_absorption_at_1_per_μm_eV": 3.89, "onset_above_band_gap_eV": 0.45, "onset_of_direct_absorption_at_10_per_μm_eV": 5.14, "direct_absorption_at_589_nm_per_μm": 0, "efficiency_of_an_ideal_solar_cell_0.5_μm_thick_by_direct_absorption_percent": 0.1}, "ground_state": {"method": "r²SCAN", "program": "dft", "energy_above_hull_meV_per_atom": 0, "magnetic_order": "none"}, "notes_on_the_results": {"notes": ["Every transition is moved up by 1.61 eV, which makes the least direct gap 3.45 eV, as in HSE06. That is also its band gap, to within 0.02 eV.", "The transition across r²SCAN's least direct gap, at the zone-boundary point k = (0.5, 0.5, −0.5), is forbidden or nearly so: its Kane energy 2|p|²/m is under 0.01 eV. No transition at that point up to 3.0 eV higher has a mean Kane energy of 1 eV.", "Direct absorption that is under 1 per μm, but can still matter in a thick piece, begins at the least direct gap of 3.45 eV.", "Some polarisation reaches 1 per μm at 3.87 eV, and at 4.49 eV all of them do, a spread of 0.62 eV. The first polarisation lies along b and the last at 19° from c, 90° apart.", "Up to 10 eV, the mean ε₂, smoothed by 0.1 eV, has peaks of 0.59 at 4.6 eV, 3.4 at 5.8 eV, 2.1 at 7.2 eV and 2.4 at 7.6 eV."]}, "run_times": {"this_property": ["HSE06 single point with band energies (12 atoms, 64 k-points, bands at 4 k-points): 11 s on 16 vCPUs (AMD EPYC).", "r²SCAN single point with independent-particle optics (12 atoms, 108 k-points, 85 bands, k·p interpolation between the k-points): 36 s on 4 vCPUs (Intel Xeon).", "r²SCAN single point with independent-particle optics (12 atoms, 108 k-points, 1 k-point for the optics, 23 empty bands): 15 s on 4 vCPUs (Intel Xeon).", "Together these used 6.3 vCPU-minutes."]}}